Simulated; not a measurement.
{"formula": "Na2CaP2O7", "space_group": "P-1", "property": "band gap", "method": {"name": "HSE06, without phonons or spin–orbit coupling, but for the values that name the coupling", "program": "dft"}, "notes": ["HSE06's band edges were sought on its k-mesh, at points where the ground state's bands lie at or near their edges, and where its own levels pointed to a narrower gap. So a place that symmetry doesn't fix is usually taken from those bands, and is only rough.", "Coordinates of k are in the reciprocal axes of the conventional cell."], "structure": {"cell": {"a": 5.393, "b": 7.084, "c": 8.847, "alpha": 68.86, "beta": 89.38, "gamma": 89.13}, "sites": [["Na", "2i", 0.2366, 0.3695, 0.0524], ["Na", "2i", 0.27, 0.2948, 0.4844], ["Ca", "2i", 0.2339, 0.7499, 0.2172], ["P", "2i", 0.2474, 0.6179, 0.6727], ["P", "2i", 0.2914, 0.9286, 0.8102], ["O", "2i", 0.0113, 0.4473, 0.2618], ["O", "2i", 0.1592, 0.1323, 0.7488], ["O", "2i", 0.1656, 0.7695, 0.9535], ["O", "2i", 0.2722, 0.8531, 0.6563], ["O", "2i", 0.2825, 0.6294, 0.4989], ["O", "2i", 0.4329, 0.0546, 0.1639], ["O", "2i", 0.4554, 0.5021, 0.7845]], "relaxed_in": "r²SCAN", "starting_structure": "a measured one from the Crystallography Open Database"}, "values": {"band_gap_eV": 6.92, "gap_type": "indirect", "valence_top_at": "near k = (0.5, 0.2, 0.5)", "conduction_bottom_at": "Γ", "least_direct_gap_eV": 6.97, "least_direct_gap_at": "Γ", "band_gap_with_spin_orbit_eV": 6.92}, "ground_state": {"method": "r²SCAN", "program": "dft", "energy_above_hull_meV_per_atom": 1, "band_gap_eV": 5.81, "magnetic_order": "none"}, "notes_on_the_results": {"notes": ["Spin–orbit coupling doesn't change the gap in r²SCAN on this structure, and so is taken not to change HSE06's."], "on_the_method": {"known_error": "In our tests on 19 crystals other than halides to which it gave over 6 eV, HSE06 missed the measured gap, mostly an edge of absorption, by 0.65 eV on average, and was usually too narrow."}}, "run_times": {"this_property": ["HSE06 single point with band energies (24 atoms, 18 k-points, bands at 8 k-points): 25 s on 16 vCPUs (AMD EPYC).", "r²SCAN+SOC single point with band energies (24 atoms, 36 k-points, with a search for the band edges over many further k-points): 20 s on 16 vCPUs (AMD EPYC).", "Together these used 12 vCPU-minutes.", "Of these, the runs added for a study of the band edges with spin–orbit coupling (methods run: r²SCAN+SOC) used 5.3 vCPU-minutes.", "A calculation may also rest on runs that weren't added for it."]}}